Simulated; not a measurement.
{"formula": "MgTeO4", "space_group": "P2/c", "property": "point defect", "of": {"defect": "O vacancy", "site": ["O", "4g", 0.24, 0.1229, 0.5949]}, "method": {"name": "DD-RSH-CAM supercell at one k-point, with the atoms held where r²SCAN left them after a search in PBEsol, and corrected for its size", "program": "VASP 6.6.1, with our DFT code for the band gap and the permittivities, and pydefect 0.10.1 for the correction", "known_error": "Seven anion vacancies' levels were 0.2 eV from measured ones on average."}, "notes": ["VASP then ran DD-RSH-CAM on three of the defect's structures and on the perfect cell, with the atoms held. Those are the states that were stable in r²SCAN or might become so, and the hybrid hasn't tested any other charge. The valence-band top is the perfect cell's highest level, moved by r²SCAN's step from its k-point to the true top, and the gap of 5.3 eV is DD-RSH-CAM's by our DFT code. These values leave out spin–orbit coupling, which hardly changes the ground state's gap. DD-RSH-CAM's share of exact exchange falls from 100% at short range to 28% at long range, which is the inverse of the crystal's electronic permittivity, and is half way between at 0.3 Å.", "In our tests on nine oxides of Zn, Cd or main-group metals, DD-RSH-CAM's gap was always wider than the measured one, by 0.7 eV on average. So this gap may be too wide, and levels may lie nearer one edge or both than is given.", "The remaining notes are on the crystal's structure and ground state.", "The gap in r²SCAN is typically 20 to 30% too narrow, by our tests."], "caution": "Some of these results are doubtful; see the notes after them.", "structure": {"cell": {"a": 4.689, "b": 5.599, "c": 5.038, "beta": 93.11}, "sites": [["Mg", "2e", 0, 0.1525, 0.25], ["Te", "2f", 0.5, 0.6662, 0.25], ["O", "4g", 0.24, 0.1229, 0.5949], ["O", "4g", 0.2818, 0.395, 0.0665]], "relaxed_in": "r²SCAN", "starting_structure": "a calculated one from the Materials Project"}, "values": {"host_band_gap_eV": 5.33, "stable_charges": [2, 1, 0], "further_charges_may_be_stable": true, "transition_levels": [{"charges": "+2/+1", "above_valence_band_eV": 2.16, "below_conduction_band_eV": 3.17}, {"charges": "+1/0", "above_valence_band_eV": 2.5, "below_conduction_band_eV": 2.83}]}, "ground_state": {"method": "r²SCAN", "program": "our DFT code", "energy_above_hull_meV_per_atom": 0, "magnetic_order": "none"}, "notes_on_the_results": {"notes": ["Charges from +2 to 0 were calculated, in a supercell of 96 atoms whose images lie 10.9 Å apart. There, at one mean-value k-point, away from Γ, VASP relaxed seven defect structures with PBEsol, and then, with r²SCAN, the best at each charge that the defect held. A relaxation stops, often at its first step in the second functional, once it is predicted to gain under 4 meV more in the first or 8 meV in the second, and that gain is counted. One that runs out of steps may have up to 50 meV left. The size correction (after Kumagai and Oba) uses a static permittivity of 8.5 to 11.0 by axis. Of two sites it is on the one that is lowest at a charge of +2, by 0.14 eV in PBEsol. Its other charges were started only there, and on another site its levels may differ.", "As the Fermi level rises through the gap, the defect's charge goes from +2 to +1, then 0. (+2/+1) lies 2.16 eV above the valence-band top and 3.17 eV below the conduction-band bottom. (+1/0) lies 2.50 eV above the valence-band top and 2.83 eV below the conduction-band bottom. No negative state was found to be stable in the gap.", "Counting from the valence-band top, the study from r²SCAN's energies, in HSE06's gap of 3.6 eV, has (+2/+1) at 1.01 eV; (+1/0) at 1.40 eV. That puts (+2/+1) 2.60 eV and (+1/0) 2.21 eV below HSE06's conduction-band bottom.", "At a charge of +2, its nearest Te (at first 1.84 Å away) moves about 0.4 Å outwards, and its 2 nearest Mg (at first 2.02 to 2.09 Å away) move about 0.25 Å outwards. At a charge of +1, with one unpaired electron and 69% of the atoms' spin on one Te and two O, its nearest Te (at first 1.84 Å away) moves about 0.1 Å outwards, and its 2 nearest Mg (at first 2.02 to 2.09 Å away) move about 0.2 Å outwards. At a charge of 0, its nearest Te (at first 1.84 Å away) moves about 0.1 Å inwards, and its 2 nearest Mg (at first 2.02 to 2.09 Å away) move about 0.2 Å outwards.", "At a charge of 0, DD-RSH-CAM leaves a force of 1.3 eV/Å, net of any in the perfect cell, on an atom, so that state might gain up to some tenths of an eV by relaxing.", "No run was made at a negative charge, since the search stops where PBEsol shows no level of the defect's own for more electrons, so such a state isn't ruled out."]}, "run_times": {"this_property": ["Our DFT code, r²SCAN DFPT permittivity and Born charges with their ground state (12 atoms, 108 k-points, further k-points of its own for the field's response): 20 s on 4 vCPUs (AMD EPYC 9R45).", "Our DFT code, RPA@r²SCAN dielectric matrix at one q-point with its ground state (12 atoms, 4 k-points, 1,185 empty bands, 150 eV screening cutoff): 18 s on 16 vCPUs (Intel Xeon).", "Our DFT code, DD-RSH-CAM single point (12 atoms, 72 k-points): 37 s on 16 vCPUs (AMD EPYC).", "Our DFT code, DD-RSH-CAM's screened stand-in single point with band energies (12 atoms, 72 k-points, bands at 1 k-point): 34 s on 16 vCPUs (Intel Xeon).", "Our DFT code, r²SCAN single point (12 atoms, 72 k-points): 8 s on 4 vCPUs (Intel Xeon Platinum 8488C).", "Our DFT code, HSE06 single point with band energies (12 atoms, 72 k-points, bands at 1 k-point): 50 s on 16 vCPUs (Intel Xeon).", "Our DFT code, r²SCAN single point with band energies (12 atoms, 160 k-points, bands at 4 k-points): 12 s on 4 vCPUs (Intel Xeon).", "Our DFT code, r²SCAN DFPT Γ-point phonons, permittivity and Born charges with their ground state (12 atoms, 108 k-points, further k-points of its own for the field's response): 76 s on 4 vCPUs (AMD EPYC).", "pydefect, finite-size charge corrections, 9 runs: 2 to 3 s each on 4 vCPUs, summing to 22 s.", "Its runs, timed or not, include those on the perfect crystal, and the semilocal search for the defect's structures."]}}